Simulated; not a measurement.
{"material": "amorphous Ti₀.₆Y₀.₄O₁.₈ on GaN", "family": "amorphous insulators on GaN and silicon carbide", "design": {"channel": "GaN", "host": "Ti", "guest": "Y", "share": 0.4, "nitrogen": 0}, "what": "one periodic stack of amorphous Ti₀.₆Y₀.₄O₁.₈ and GaN(0001), with two interfaces", "formula": "Ga120Ti24Y16H18N120O81", "method": "Quenched from the melt with the learned potential PET-MAD, and partly relaxed in r²SCAN with the channel's inner planes held. The barriers use this stack's line-up, HSE06 edges for the channel, and dielectric-dependent PBE0 edges for the vibrating glass. The channel is two mirrored halves, whose backs are capped with hydrogen and face each other across a gap.", "check_against_measurements": {"summary": "Barriers for holes were compared with 18 photoemission values from three groups, mostly of simple oxides on GaN. A change of insulator within one group's values was 0.63 eV off, against 1.03 eV for predicting no change, but among the metal oxides alone it was hardly better than predicting no change. Barriers for electrons failed the same check (1.6 eV off, no better than no change), and oxynitrides, the interface's own dipole and the other properties are unchecked.", "properties": {"barrier for holes": {"bar": "missed, with an error in a change of 0.63 eV, where 0.5 was allowed and predicting no change gives 1.03", "least_change_taken_as_resolved": "0.65 eV"}}, "failed": {"barrier for electrons": "an error in a change of 1.63 eV, against a bar of 0.50 and 1.60 for predicting no change"}}, "known_limit": "Against 12 measured cases on GaN and SiC, ten of this method's conduction edges were within about 0.8 eV, as often high as low. MgO's was about 3 eV too low, and that of an oxide of Al and Ti 1.5 eV too high. So a change in the barrier for electrons between insulators was no better than predicting none.", "caveats": ["By our own rule, a cell is partly crystallised if its cations' strongest Bragg peak is over half a perfect crystal's. Glassy ones have 0.15 to 0.4 of it, and some lie between.", "The hybrid's gaps of these glasses can miss those of real films by about 2 eV either way. Silica's is 9.9 eV against a measured 8.9 (Afanas'ev and Stesmans, 2000), and MgO's barriers on GaN are 2.3 eV for holes and 0.1 for electrons, against a measured 1.2 and 2.8 (Supardan and colleagues, 2019)."], "against_photoemission": "This very pair wasn't compared. In the check's TiO₂ on GaN, the insulator's conduction edge over the channel's valence edge is 0.53 eV above one group's measured value, and the barrier for holes is 0.34 eV above one group's measured value. This design may miss by another amount.", "quench_ps": 13.8, "partly_crystallised": false, "strongest_bragg_peak_of_the_cations": 0.191, "barriers_ev": {"electrons": 0.869, "holes": 1.067}, "r2scan_gap_at_one_k_point_ev": 2.254, "largest_force_left_ev_angstrom": 0.084, "structure_from_learned_potential": {"lattice_angstrom": [[9.567, 5.524, 0.0], [-9.567, 5.524, 0.0], [0.0, 0.0, 46.247]], "sites_fractional": [["Ga", 0.0021, 0.4944, 0.6061], ["Ga", 0.1725, 0.8336, 0.6051], ["Ga", 0.9975, 0.9958, 0.6076], ["Ga", 0.1663, 0.3289, 0.6044], ["Ga", 0.3401, 0.6621, 0.6084], ["Ga", 0.3344, 0.1601, 0.6071], ["Ga", 0.4987, 0.4914, 0.6075], ["Ga", 0.6703, 0.8327, 0.6072], ["Ga", 0.5023, 0.9968, 0.6055], ["Ga", 0.6672, 0.3294, 0.6054], ["Ga", 0.8367, 0.6637, 0.6083], ["Ga", 0.8334, 0.1607, 0.6094], ["N", 0.1718, 0.6629, 0.5939], ["N", 0.3363, 0.9974, 0.5918], ["N", 0.1671, 0.1607, 0.5937], ["N", 0.3359, 0.4968, 0.5926], ["N", 0.5015, 0.8281, 0.5928], ["N", 0.4989, 0.3279, 0.5922], ["N", 0.6681, 0.6616, 0.5951], ["N", 0.834, 0.9984, 0.5925], ["N", 0.67, 0.1637, 0.5932], ["N", 0.8359, 0.4981, 0.5932], ["N", 0.0017, 0.8306, 0.5934], ["N", 0.9974, 0.3275, 0.5929], ["Ga", 0.168, 0.6659, 0.5509], ["Ga", 0.334, 0.0002, 0.55], ["Ga", 0.1667, 0.1652, 0.5508], ["Ga", 0.3343, 0.5004, 0.5505], ["Ga", 0.5, 0.8321, 0.5507], ["Ga", 0.4995, 0.3327, 0.5504], ["Ga", 0.6669, 0.666, 0.5515], ["Ga", 0.8333, 0.0004, 0.5508], ["Ga", 0.6678, 0.1662, 0.5508], ["Ga", 0.8337, 0.5002, 0.5507], ["Ga", 0.9997, 0.8331, 0.5509], ["Ga", 0.9986, 0.3319, 0.5506], ["N", 0.0, 0.5, 0.5367], ["N", 0.1667, 0.8333, 0.5367], ["N", 0.0, 0.0, 0.5367], ["N", 0.1667, 0.3333, 0.5367], ["N", 0.3333, 0.6667, 0.5367], ["N", 0.3333, 0.1667, 0.5367], ["N", 0.5, 0.5, 0.5367], ["N", 0.6667, 0.8333, 0.5367], ["N", 0.5, 0.0, 0.5367], ["N", 0.6667, 0.3333, 0.5367], ["N", 0.8333, 0.6667, 0.5367], ["N", 0.8333, 0.1667, 0.5367], ["Ga", 0.0, 0.5, 0.4944], ["Ga", 0.1667, 0.8333, 0.4944], ["Ga", 0.0, 0.0, 0.4944], ["Ga", 0.1667, 0.3333, 0.4944], ["Ga", 0.3333, 0.6667, 0.4944], ["Ga", 0.3333, 0.1667, 0.4944], ["Ga", 0.5, 0.5, 0.4944], ["Ga", 0.6667, 0.8333, 0.4944], ["Ga", 0.5, 0.0, 0.4944], ["Ga", 0.6667, 0.3333, 0.4944], ["Ga", 0.8333, 0.6667, 0.4944], ["Ga", 0.8333, 0.1667, 0.4944], ["N", 0.1667, 0.6667, 0.4805], ["N", 0.3333, 1.0, 0.4805], ["N", 0.1667, 0.1667, 0.4805], ["N", 0.3333, 0.5, 0.4805], ["N", 0.5, 0.8333, 0.4805], ["N", 0.5, 0.3333, 0.4805], ["N", 0.6667, 0.6667, 0.4805], ["N", 0.8333, 1.0, 0.4805], ["N", 0.6667, 0.1667, 0.4805], ["N", 0.8333, 0.5, 0.4805], ["N", 0.0, 0.8333, 0.4805], ["N", 1.0, 0.3333, 0.4805], ["Ga", 0.1667, 0.6667, 0.4382], ["Ga", 0.3333, 1.0, 0.4382], ["Ga", 0.1667, 0.1667, 0.4382], ["Ga", 0.3333, 0.5, 0.4382], ["Ga", 0.5, 0.8333, 0.4382], ["Ga", 0.5, 0.3333, 0.4382], ["Ga", 0.6667, 0.6667, 0.4382], ["Ga", 0.8333, 1.0, 0.4382], ["Ga", 0.6667, 0.1667, 0.4382], ["Ga", 0.8333, 0.5, 0.4382], ["Ga", 0.0, 0.8333, 0.4382], ["Ga", 1.0, 0.3333, 0.4382], ["N", 0.0, 0.5, 0.4244], ["N", 0.1667, 0.8333, 0.4244], ["N", 0.0, 0.0, 0.4244], ["N", 0.1667, 0.3333, 0.4244], ["N", 0.3333, 0.6667, 0.4244], ["N", 0.3333, 0.1667, 0.4244], ["N", 0.5, 0.5, 0.4244], ["N", 0.6667, 0.8333, 0.4244], ["N", 0.5, 0.0, 0.4244], ["N", 0.6667, 0.3333, 0.4244], ["N", 0.8333, 0.6667, 0.4244], ["N", 0.8333, 0.1667, 0.4244], ["Ga", 0.0, 0.5, 0.3821], ["Ga", 0.1667, 0.8333, 0.3821], ["Ga", 0.0, 0.0, 0.3821], ["Ga", 0.1667, 0.3333, 0.3821], ["Ga", 0.3333, 0.6667, 0.3821], ["Ga", 0.3333, 0.1667, 0.3821], ["Ga", 0.5, 0.5, 0.3821], ["Ga", 0.6667, 0.8333, 0.3821], ["Ga", 0.5, 0.0, 0.3821], ["Ga", 0.6667, 0.3333, 0.3821], ["Ga", 0.8333, 0.6667, 0.3821], ["Ga", 0.8333, 0.1667, 0.3821], ["N", 0.1667, 0.6667, 0.3682], ["N", 0.3333, 1.0, 0.3682], ["N", 0.1667, 0.1667, 0.3682], ["N", 0.3333, 0.5, 0.3682], ["N", 0.5, 0.8333, 0.3682], ["N", 0.5, 0.3333, 0.3682], ["N", 0.6667, 0.6667, 0.3682], ["N", 0.8333, 1.0, 0.3682], ["N", 0.6667, 0.1667, 0.3682], ["N", 0.8333, 0.5, 0.3682], ["N", 0.0, 0.8333, 0.3682], ["N", 1.0, 0.3333, 0.3682], ["H", 0.3333, 1.0, 0.3462], ["H", 0.1667, 0.1667, 0.3462], ["H", 0.3333, 0.5, 0.3462], ["H", 0.5, 0.8333, 0.3462], ["H", 0.6667, 0.6667, 0.3462], ["H", 0.6667, 0.1667, 0.3462], ["H", 0.8333, 0.5, 0.3462], ["H", 0.0, 0.8333, 0.3462], ["H", 1.0, 0.3333, 0.3462], ["Ga", 0.0026, 0.5056, 0.0005], ["Ga", 0.1675, 0.8367, 0.9997], ["Ga", 0.9996, 0.0068, 0.0001], ["Ga", 0.17, 0.3419, 0.0018], ["Ga", 0.3349, 0.6726, 0.999], ["Ga", 0.3322, 0.1691, 0.0002], ["Ga", 0.497, 0.5018, 0.9995], ["Ga", 0.6657, 0.8381, 0.9978], ["Ga", 0.4966, 0.0031, 0.9961], ["Ga", 0.6599, 0.3358, 0.0001], ["Ga", 0.8315, 0.6714, 0.9986], ["Ga", 0.8326, 0.1722, 0.9996], ["N", 0.169, 0.6716, 0.0141], ["N", 0.3334, 0.0032, 0.0136], ["N", 0.1667, 0.1712, 0.0138], ["N", 0.335, 0.5077, 0.0142], ["N", 0.5005, 0.8393, 0.0125], ["N", 0.4959, 0.3361, 0.0146], ["N", 0.6643, 0.6697, 0.0127], ["N", 0.8315, 0.0036, 0.0135], ["N", 0.6635, 0.1691, 0.0121], ["N", 0.8315, 0.5032, 0.0128], ["N", 0.9996, 0.8381, 0.0127], ["N", 0.9999, 0.3383, 0.0143], ["Ga", 0.1677, 0.6675, 0.0561], ["Ga", 0.3341, 0.0003, 0.0556], ["Ga", 0.1669, 0.167, 0.0562], ["Ga", 0.3341, 0.5016, 0.0562], ["Ga", 0.5003, 0.8346, 0.055], ["Ga", 0.4994, 0.3337, 0.0563], ["Ga", 0.6663, 0.6673, 0.0553], ["Ga", 0.8327, 0.0001, 0.0557], ["Ga", 0.6656, 0.1662, 0.0552], ["Ga", 0.8331, 0.5005, 0.0556], ["Ga", 0.0002, 0.8338, 0.0556], ["Ga", 0.9997, 0.3338, 0.0563], ["N", 0.0, 0.5, 0.07], ["N", 0.1667, 0.8333, 0.07], ["N", 0.0, 0.0, 0.07], ["N", 0.1667, 0.3333, 0.07], ["N", 0.3333, 0.6667, 0.07], ["N", 0.3333, 0.1667, 0.07], ["N", 0.5, 0.5, 0.07], ["N", 0.6667, 0.8333, 0.07], ["N", 0.5, 0.0, 0.07], ["N", 0.6667, 0.3333, 0.07], ["N", 0.8333, 0.6667, 0.07], ["N", 0.8333, 0.1667, 0.07], ["Ga", 0.0, 0.5, 0.1123], ["Ga", 0.1667, 0.8333, 0.1123], ["Ga", 0.0, 0.0, 0.1123], ["Ga", 0.1667, 0.3333, 0.1123], ["Ga", 0.3333, 0.6667, 0.1123], ["Ga", 0.3333, 0.1667, 0.1123], ["Ga", 0.5, 0.5, 0.1123], ["Ga", 0.6667, 0.8333, 0.1123], ["Ga", 0.5, 0.0, 0.1123], ["Ga", 0.6667, 0.3333, 0.1123], ["Ga", 0.8333, 0.6667, 0.1123], ["Ga", 0.8333, 0.1667, 0.1123], ["N", 0.1667, 0.6667, 0.1262], ["N", 0.3333, 1.0, 0.1262], ["N", 0.1667, 0.1667, 0.1262], ["N", 0.3333, 0.5, 0.1262], ["N", 0.5, 0.8333, 0.1262], ["N", 0.5, 0.3333, 0.1262], ["N", 0.6667, 0.6667, 0.1262], ["N", 0.8333, 1.0, 0.1262], ["N", 0.6667, 0.1667, 0.1262], ["N", 0.8333, 0.5, 0.1262], ["N", 0.0, 0.8333, 0.1262], ["N", 1.0, 0.3333, 0.1262], ["Ga", 0.1667, 0.6667, 0.1685], ["Ga", 0.3333, 1.0, 0.1685], ["Ga", 0.1667, 0.1667, 0.1685], ["Ga", 0.3333, 0.5, 0.1685], ["Ga", 0.5, 0.8333, 0.1685], ["Ga", 0.5, 0.3333, 0.1685], ["Ga", 0.6667, 0.6667, 0.1685], ["Ga", 0.8333, 1.0, 0.1685], ["Ga", 0.6667, 0.1667, 0.1685], ["Ga", 0.8333, 0.5, 0.1685], ["Ga", 0.0, 0.8333, 0.1685], ["Ga", 1.0, 0.3333, 0.1685], ["N", 0.0, 0.5, 0.1823], ["N", 0.1667, 0.8333, 0.1823], ["N", 0.0, 0.0, 0.1823], ["N", 0.1667, 0.3333, 0.1823], ["N", 0.3333, 0.6667, 0.1823], ["N", 0.3333, 0.1667, 0.1823], ["N", 0.5, 0.5, 0.1823], ["N", 0.6667, 0.8333, 0.1823], ["N", 0.5, 0.0, 0.1823], ["N", 0.6667, 0.3333, 0.1823], ["N", 0.8333, 0.6667, 0.1823], ["N", 0.8333, 0.1667, 0.1823], ["Ga", 0.0, 0.5, 0.2246], ["Ga", 0.1667, 0.8333, 0.2246], ["Ga", 0.0, 0.0, 0.2246], ["Ga", 0.1667, 0.3333, 0.2246], ["Ga", 0.3333, 0.6667, 0.2246], ["Ga", 0.3333, 0.1667, 0.2246], ["Ga", 0.5, 0.5, 0.2246], ["Ga", 0.6667, 0.8333, 0.2246], ["Ga", 0.5, 0.0, 0.2246], ["Ga", 0.6667, 0.3333, 0.2246], ["Ga", 0.8333, 0.6667, 0.2246], ["Ga", 0.8333, 0.1667, 0.2246], ["N", 0.1667, 0.6667, 0.2385], ["N", 0.3333, 1.0, 0.2385], ["N", 0.1667, 0.1667, 0.2385], ["N", 0.3333, 0.5, 0.2385], ["N", 0.5, 0.8333, 0.2385], ["N", 0.5, 0.3333, 0.2385], ["N", 0.6667, 0.6667, 0.2385], ["N", 0.8333, 1.0, 0.2385], ["N", 0.6667, 0.1667, 0.2385], ["N", 0.8333, 0.5, 0.2385], ["N", 0.0, 0.8333, 0.2385], ["N", 1.0, 0.3333, 0.2385], ["H", 0.3333, 1.0, 0.2605], ["H", 0.1667, 0.1667, 0.2605], ["H", 0.3333, 0.5, 0.2605], ["H", 0.5, 0.8333, 0.2605], ["H", 0.6667, 0.6667, 0.2605], ["H", 0.6667, 0.1667, 0.2605], ["H", 0.8333, 0.5, 0.2605], ["H", 0.0, 0.8333, 0.2605], ["H", 1.0, 0.3333, 0.2605], ["O", 0.8425, 0.0122, 0.7563], ["O", 0.7743, 0.2751, 0.7193], ["Y", 0.5198, 0.5336, 0.8773], ["O", 0.1148, 0.1064, 0.7418], ["O", 0.1783, 0.8315, 0.6458], ["Y", 0.6666, 0.8307, 0.7354], ["Ti", 0.7506, 0.4146, 0.8159], ["O", 0.4719, 0.6434, 0.9121], ["O", 0.282, 0.9595, 0.7729], ["O", 0.1958, 0.9451, 0.7012], ["Y", 0.1932, 0.1868, 0.8779], ["O", 0.1845, 0.8184, 0.8264], ["O", 0.3017, 0.8417, 0.9118], ["O", 0.0278, 0.2157, 0.9073], ["Ti", 0.8391, 0.9795, 0.6718], ["Y", 0.1227, 0.8291, 0.8786], ["Ti", 0.6253, 0.2585, 0.889], ["Ti", 0.0919, 0.6333, 0.8216], ["O", 0.1717, 0.351, 0.9613], ["O", 0.3497, 0.1391, 0.6468], ["O", 0.0066, 0.5043, 0.6472], ["O", 0.1788, 0.0024, 0.9115], ["O", 0.6973, 0.7378, 0.7799], ["O", 0.1857, 0.8401, 0.9596], ["O", 0.6437, 0.9347, 0.6954], ["O", 0.7426, 0.2718, 0.7955], ["Ti", 0.5852, 0.2038, 0.7254], ["O", 0.4799, 0.1389, 0.6924], ["Y", 0.8486, 0.8538, 0.9328], ["O", 0.2241, 0.724, 0.755], ["O", 0.1958, 0.1313, 0.7985], ["O", 0.1852, 0.4454, 0.6962], ["Y", 0.8437, 0.2076, 0.7609], ["O", 0.1693, 0.5325, 0.8064], ["Ti", 0.5081, 0.8512, 0.668], ["O", 0.9609, 0.9816, 0.6465], ["O", 0.3355, 0.6694, 0.958], ["O", 0.3443, 0.3665, 0.9107], ["O", 0.9858, 0.1616, 0.6967], ["O", 0.4423, 0.1509, 0.8137], ["O", 0.166, 0.3506, 0.6439], ["Ti", 0.1403, 0.265, 0.7205], ["O", 0.6552, 0.4802, 0.7962], ["Y", 0.8251, 0.5053, 0.9355], ["Ti", 0.3035, 0.4618, 0.6665], ["Ti", 0.3315, 0.5092, 0.9334], ["O", 0.3419, 0.1639, 0.9599], ["O", 0.3897, 0.5113, 0.7983], ["O", 0.6213, 0.4432, 0.9075], ["O", 0.9755, 0.0433, 0.857], ["Y", 0.6143, 0.0993, 0.8322], ["O", 0.3919, 0.6218, 0.8503], ["O", 0.8656, 0.6615, 0.649], ["Y", 0.4167, 0.3215, 0.7909], ["Y", 0.2641, 0.5487, 0.7624], ["O", 0.0248, 0.6496, 0.9118], ["O", 0.9147, 0.5868, 0.8058], ["O", 0.6479, 0.3307, 0.6448], ["Ti", 0.9283, 0.154, 0.8351], ["O", 0.5797, 0.0868, 0.8781], ["O", 0.0607, 0.3387, 0.7445], ["O", 0.799, 0.3359, 0.905], ["O", 0.4799, 0.9945, 0.9562], ["Ti", 0.3202, 0.9693, 0.6758], ["Y", 0.9406, 0.3232, 0.681], ["Ti", 0.8016, 0.876, 0.8667], ["Y", 0.5274, 0.8625, 0.927], ["O", 0.0525, 0.584, 0.8579], ["O", 0.2223, 0.0321, 0.8533], ["O", 0.4753, 0.9062, 0.8056], ["O", 0.4583, 0.4709, 0.9599], ["O", 0.9926, 0.6502, 0.6985], ["O", 0.8404, 0.1583, 0.6494], ["O", 0.6586, 0.3409, 0.8505], ["Ti", 0.0282, 0.6709, 0.6615], ["O", 0.3239, 0.3851, 0.7478], ["O", 0.8483, 0.2507, 0.8479], ["O", 0.7391, 0.9774, 0.8329], ["O", 0.6096, 0.4037, 0.6978], ["O", 0.6353, 0.3562, 0.9607], ["O", 0.851, 0.6543, 0.7446], ["Ti", 0.261, 0.0195, 0.8145], ["O", 0.3677, 0.3657, 0.847], ["O", 0.4585, 0.1792, 0.9128], ["O", 0.4706, 0.7578, 0.7613], ["O", 0.8255, 0.8486, 0.6987], ["Ti", 0.1628, 0.6699, 0.9359], ["O", 0.8623, 0.197, 0.96], ["Y", 0.1078, 0.8247, 0.741], ["O", 0.3776, 0.6502, 0.6492], ["Ti", 0.4999, 0.2996, 0.6651], ["O", 0.9974, 0.0337, 0.9594], ["O", 0.6742, 0.7098, 0.8484], ["O", 0.9034, 0.8099, 0.8868], ["Ti", 0.017, 0.0479, 0.7747], ["O", 0.6735, 0.8532, 0.6468], ["Ti", 0.3107, 0.0005, 0.9347], ["Y", 0.0017, 0.3923, 0.8842], ["O", 0.8299, 0.6828, 0.9585], ["O", 0.5558, 0.0522, 0.7481], ["O", 0.1122, 0.3221, 0.8515], ["Ti", 0.4684, 0.414, 0.723], ["O", 0.5724, 0.6031, 0.7191], ["O", 0.9762, 0.177, 0.7969], ["O", 0.1835, 0.5239, 0.9154], ["O", 0.5125, 0.2986, 0.7477], ["Ti", 0.2801, 0.4658, 0.8323], ["Ti", 0.0147, 0.2024, 0.9455], ["Ti", 0.816, 0.6748, 0.7809], ["O", 0.466, 0.4449, 0.6472], ["Ti", 0.4062, 0.8929, 0.7689], ["O", 0.4884, 0.973, 0.645], ["Ti", 0.4802, 0.331, 0.9374], ["Y", 0.5579, 0.7542, 0.8128], ["O", 0.6727, 0.8496, 0.958], ["Y", 0.7749, 0.6309, 0.6976], ["O", 0.7228, 0.8978, 0.8989], ["O", 0.3342, 0.3294, 0.6937], ["O", 0.0162, 0.5392, 0.9611], ["O", 0.9834, 0.8652, 0.7803], ["O", 0.3607, 0.8365, 0.6897]]}, "structure_after_r2scan": {"lattice_angstrom": [[9.567, 5.524, 0.0], [-9.567, 5.524, 0.0], [0.0, 0.0, 46.247]], "sites_fractional": [["Ga", 0.0013, 0.4941, 0.6063], ["Ga", 0.1719, 0.8329, 0.6054], ["Ga", 0.9969, 0.9953, 0.6079], ["Ga", 0.1655, 0.3287, 0.6049], ["Ga", 0.3398, 0.6617, 0.6085], ["Ga", 0.3337, 0.1593, 0.6073], ["Ga", 0.4976, 0.4906, 0.6077], ["Ga", 0.6698, 0.8324, 0.6074], ["Ga", 0.5018, 0.9965, 0.6058], ["Ga", 0.6662, 0.329, 0.6055], ["Ga", 0.8359, 0.6631, 0.6084], ["Ga", 0.833, 0.1603, 0.6097], ["N", 0.1713, 0.6624, 0.594], ["N", 0.3357, 0.9967, 0.592], ["N", 0.1666, 0.1606, 0.5939], ["N", 0.3351, 0.4962, 0.5927], ["N", 0.5011, 0.828, 0.5929], ["N", 0.498, 0.3272, 0.5923], ["N", 0.6673, 0.6611, 0.5952], ["N", 0.8337, 0.998, 0.5927], ["N", 0.6694, 0.1633, 0.5934], ["N", 0.8353, 0.4977, 0.5932], ["N", 0.0012, 0.83, 0.5936], ["N", 0.9971, 0.3273, 0.593], ["Ga", 0.168, 0.666, 0.5511], ["Ga", 0.334, 0.0001, 0.5502], ["Ga", 0.1666, 0.1652, 0.551], ["Ga", 0.3341, 0.5003, 0.5507], ["Ga", 0.5, 0.8322, 0.5508], ["Ga", 0.4993, 0.3326, 0.5505], ["Ga", 0.6668, 0.6659, 0.5516], ["Ga", 0.8333, 0.0004, 0.5509], ["Ga", 0.6677, 0.1661, 0.551], ["Ga", 0.8336, 0.5002, 0.5508], ["Ga", 0.9997, 0.8331, 0.551], ["Ga", 0.9986, 0.3319, 0.5507], ["N", 0.0, 0.5, 0.5367], ["N", 0.1667, 0.8333, 0.5367], ["N", 0.0, 0.0, 0.5367], ["N", 0.1667, 0.3333, 0.5367], ["N", 0.3333, 0.6667, 0.5367], ["N", 0.3333, 0.1667, 0.5367], ["N", 0.5, 0.5, 0.5367], ["N", 0.6667, 0.8333, 0.5367], ["N", 0.5, 0.0, 0.5367], ["N", 0.6667, 0.3333, 0.5367], ["N", 0.8333, 0.6667, 0.5367], ["N", 0.8333, 0.1667, 0.5367], ["Ga", 0.0, 0.5, 0.4944], ["Ga", 0.1667, 0.8333, 0.4944], ["Ga", 0.0, 0.0, 0.4944], ["Ga", 0.1667, 0.3333, 0.4944], ["Ga", 0.3333, 0.6667, 0.4944], ["Ga", 0.3333, 0.1667, 0.4944], ["Ga", 0.5, 0.5, 0.4944], ["Ga", 0.6667, 0.8333, 0.4944], ["Ga", 0.5, 0.0, 0.4944], ["Ga", 0.6667, 0.3333, 0.4944], ["Ga", 0.8333, 0.6667, 0.4944], ["Ga", 0.8333, 0.1667, 0.4944], ["N", 0.1667, 0.6667, 0.4805], ["N", 0.3333, 1.0, 0.4805], ["N", 0.1667, 0.1667, 0.4805], ["N", 0.3333, 0.5, 0.4805], ["N", 0.5, 0.8333, 0.4805], ["N", 0.5, 0.3333, 0.4805], ["N", 0.6667, 0.6667, 0.4805], ["N", 0.8333, 1.0, 0.4805], ["N", 0.6667, 0.1667, 0.4805], ["N", 0.8333, 0.5, 0.4805], ["N", 0.0, 0.8333, 0.4805], ["N", 1.0, 0.3333, 0.4805], ["Ga", 0.1667, 0.6667, 0.4382], ["Ga", 0.3333, 1.0, 0.4382], ["Ga", 0.1667, 0.1667, 0.4382], ["Ga", 0.3333, 0.5, 0.4382], ["Ga", 0.5, 0.8333, 0.4382], ["Ga", 0.5, 0.3333, 0.4382], ["Ga", 0.6667, 0.6667, 0.4382], ["Ga", 0.8333, 1.0, 0.4382], ["Ga", 0.6667, 0.1667, 0.4382], ["Ga", 0.8333, 0.5, 0.4382], ["Ga", 0.0, 0.8333, 0.4382], ["Ga", 1.0, 0.3333, 0.4382], ["N", 0.0, 0.5, 0.4244], ["N", 0.1667, 0.8333, 0.4244], ["N", 0.0, 0.0, 0.4244], ["N", 0.1667, 0.3333, 0.4244], ["N", 0.3333, 0.6667, 0.4244], ["N", 0.3333, 0.1667, 0.4244], ["N", 0.5, 0.5, 0.4244], ["N", 0.6667, 0.8333, 0.4244], ["N", 0.5, 0.0, 0.4244], ["N", 0.6667, 0.3333, 0.4244], ["N", 0.8333, 0.6667, 0.4244], ["N", 0.8333, 0.1667, 0.4244], ["Ga", 0.0, 0.5, 0.3821], ["Ga", 0.1667, 0.8333, 0.3821], ["Ga", 0.0, 0.0, 0.3821], ["Ga", 0.1667, 0.3333, 0.3821], ["Ga", 0.3333, 0.6667, 0.3821], ["Ga", 0.3333, 0.1667, 0.3821], ["Ga", 0.5, 0.5, 0.3821], ["Ga", 0.6667, 0.8333, 0.3821], ["Ga", 0.5, 0.0, 0.3821], ["Ga", 0.6667, 0.3333, 0.3821], ["Ga", 0.8333, 0.6667, 0.3821], ["Ga", 0.8333, 0.1667, 0.3821], ["N", 0.1667, 0.6667, 0.3682], ["N", 0.3333, 1.0, 0.3682], ["N", 0.1667, 0.1667, 0.3682], ["N", 0.3333, 0.5, 0.3682], ["N", 0.5, 0.8333, 0.3682], ["N", 0.5, 0.3333, 0.3682], ["N", 0.6667, 0.6667, 0.3682], ["N", 0.8333, 1.0, 0.3682], ["N", 0.6667, 0.1667, 0.3682], ["N", 0.8333, 0.5, 0.3682], ["N", 0.0, 0.8333, 0.3682], ["N", 1.0, 0.3333, 0.3682], ["H", 0.3333, 1.0, 0.3462], ["H", 0.1667, 0.1667, 0.3462], ["H", 0.3333, 0.5, 0.3462], ["H", 0.5, 0.8333, 0.3462], ["H", 0.6667, 0.6667, 0.3462], ["H", 0.6667, 0.1667, 0.3462], ["H", 0.8333, 0.5, 0.3462], ["H", 0.0, 0.8333, 0.3462], ["H", 1.0, 0.3333, 0.3462], ["Ga", 0.0024, 0.5063, 0.0005], ["Ga", 0.1681, 0.8372, 0.9996], ["Ga", 0.9998, 0.0067, 0.0003], ["Ga", 0.1696, 0.3418, 0.0019], ["Ga", 0.3348, 0.6725, 0.9991], ["Ga", 0.3327, 0.1692, 0.0002], ["Ga", 0.4966, 0.5016, 0.9996], ["Ga", 0.6658, 0.8383, 0.9982], ["Ga", 0.497, 0.0031, 0.9964], ["Ga", 0.6606, 0.3368, 1.0], ["Ga", 0.8316, 0.6716, 0.9987], ["Ga", 0.8331, 0.1725, 0.9998], ["N", 0.1692, 0.6721, 0.014], ["N", 0.3338, 0.0035, 0.0136], ["N", 0.1672, 0.1715, 0.0138], ["N", 0.3348, 0.5076, 0.0143], ["N", 0.5005, 0.8393, 0.0126], ["N", 0.4962, 0.3364, 0.0146], ["N", 0.6641, 0.6696, 0.0127], ["N", 0.832, 0.0041, 0.0137], ["N", 0.664, 0.1698, 0.0121], ["N", 0.8318, 0.5037, 0.013], ["N", 0.0002, 0.8384, 0.0127], ["N", 0.0003, 0.339, 0.0143], ["Ga", 0.1677, 0.6676, 0.056], ["Ga", 0.3341, 0.0003, 0.0556], ["Ga", 0.167, 0.167, 0.0562], ["Ga", 0.3341, 0.5017, 0.0562], ["Ga", 0.5002, 0.8345, 0.0551], ["Ga", 0.4994, 0.3338, 0.0563], ["Ga", 0.6662, 0.6672, 0.0553], ["Ga", 0.8326, 0.0002, 0.0558], ["Ga", 0.6656, 0.1664, 0.0552], ["Ga", 0.833, 0.5006, 0.0556], ["Ga", 0.0002, 0.8338, 0.0556], ["Ga", 0.9997, 0.334, 0.0563], ["N", 0.0, 0.5, 0.07], ["N", 0.1667, 0.8333, 0.07], ["N", 0.0, 0.0, 0.07], ["N", 0.1667, 0.3333, 0.07], ["N", 0.3333, 0.6667, 0.07], ["N", 0.3333, 0.1667, 0.07], ["N", 0.5, 0.5, 0.07], ["N", 0.6667, 0.8333, 0.07], ["N", 0.5, 0.0, 0.07], ["N", 0.6667, 0.3333, 0.07], ["N", 0.8333, 0.6667, 0.07], ["N", 0.8333, 0.1667, 0.07], ["Ga", 0.0, 0.5, 0.1123], ["Ga", 0.1667, 0.8333, 0.1123], ["Ga", 0.0, 0.0, 0.1123], ["Ga", 0.1667, 0.3333, 0.1123], ["Ga", 0.3333, 0.6667, 0.1123], ["Ga", 0.3333, 0.1667, 0.1123], ["Ga", 0.5, 0.5, 0.1123], ["Ga", 0.6667, 0.8333, 0.1123], ["Ga", 0.5, 0.0, 0.1123], ["Ga", 0.6667, 0.3333, 0.1123], ["Ga", 0.8333, 0.6667, 0.1123], ["Ga", 0.8333, 0.1667, 0.1123], ["N", 0.1667, 0.6667, 0.1262], ["N", 0.3333, 1.0, 0.1262], ["N", 0.1667, 0.1667, 0.1262], ["N", 0.3333, 0.5, 0.1262], ["N", 0.5, 0.8333, 0.1262], ["N", 0.5, 0.3333, 0.1262], ["N", 0.6667, 0.6667, 0.1262], ["N", 0.8333, 1.0, 0.1262], ["N", 0.6667, 0.1667, 0.1262], ["N", 0.8333, 0.5, 0.1262], ["N", 0.0, 0.8333, 0.1262], ["N", 1.0, 0.3333, 0.1262], ["Ga", 0.1667, 0.6667, 0.1685], ["Ga", 0.3333, 1.0, 0.1685], ["Ga", 0.1667, 0.1667, 0.1685], ["Ga", 0.3333, 0.5, 0.1685], ["Ga", 0.5, 0.8333, 0.1685], ["Ga", 0.5, 0.3333, 0.1685], ["Ga", 0.6667, 0.6667, 0.1685], ["Ga", 0.8333, 1.0, 0.1685], ["Ga", 0.6667, 0.1667, 0.1685], ["Ga", 0.8333, 0.5, 0.1685], ["Ga", 0.0, 0.8333, 0.1685], ["Ga", 1.0, 0.3333, 0.1685], ["N", 0.0, 0.5, 0.1823], ["N", 0.1667, 0.8333, 0.1823], ["N", 0.0, 0.0, 0.1823], ["N", 0.1667, 0.3333, 0.1823], ["N", 0.3333, 0.6667, 0.1823], ["N", 0.3333, 0.1667, 0.1823], ["N", 0.5, 0.5, 0.1823], ["N", 0.6667, 0.8333, 0.1823], ["N", 0.5, 0.0, 0.1823], ["N", 0.6667, 0.3333, 0.1823], ["N", 0.8333, 0.6667, 0.1823], ["N", 0.8333, 0.1667, 0.1823], ["Ga", 0.0, 0.5, 0.2246], ["Ga", 0.1667, 0.8333, 0.2246], ["Ga", 0.0, 0.0, 0.2246], ["Ga", 0.1667, 0.3333, 0.2246], ["Ga", 0.3333, 0.6667, 0.2246], ["Ga", 0.3333, 0.1667, 0.2246], ["Ga", 0.5, 0.5, 0.2246], ["Ga", 0.6667, 0.8333, 0.2246], ["Ga", 0.5, 0.0, 0.2246], ["Ga", 0.6667, 0.3333, 0.2246], ["Ga", 0.8333, 0.6667, 0.2246], ["Ga", 0.8333, 0.1667, 0.2246], ["N", 0.1667, 0.6667, 0.2385], ["N", 0.3333, 1.0, 0.2385], ["N", 0.1667, 0.1667, 0.2385], ["N", 0.3333, 0.5, 0.2385], ["N", 0.5, 0.8333, 0.2385], ["N", 0.5, 0.3333, 0.2385], ["N", 0.6667, 0.6667, 0.2385], ["N", 0.8333, 1.0, 0.2385], ["N", 0.6667, 0.1667, 0.2385], ["N", 0.8333, 0.5, 0.2385], ["N", 0.0, 0.8333, 0.2385], ["N", 1.0, 0.3333, 0.2385], ["H", 0.3333, 1.0, 0.2605], ["H", 0.1667, 0.1667, 0.2605], ["H", 0.3333, 0.5, 0.2605], ["H", 0.5, 0.8333, 0.2605], ["H", 0.6667, 0.6667, 0.2605], ["H", 0.6667, 0.1667, 0.2605], ["H", 0.8333, 0.5, 0.2605], ["H", 0.0, 0.8333, 0.2605], ["H", 1.0, 0.3333, 0.2605], ["O", 0.8397, 0.011, 0.7564], ["O", 0.7743, 0.2757, 0.7192], ["Y", 0.5176, 0.5338, 0.8773], ["O", 0.1138, 0.1061, 0.7417], ["O", 0.1776, 0.8299, 0.646], ["Y", 0.6651, 0.8296, 0.7355], ["Ti", 0.7489, 0.4169, 0.8154], ["O", 0.4701, 0.6415, 0.9123], ["O", 0.2788, 0.957, 0.7733], ["O", 0.1947, 0.9415, 0.7014], ["Y", 0.1922, 0.1888, 0.8777], ["O", 0.1827, 0.8184, 0.8274], ["O", 0.3032, 0.8417, 0.9121], ["O", 0.0259, 0.213, 0.9073], ["Ti", 0.8403, 0.9809, 0.672], ["Y", 0.1239, 0.8293, 0.8787], ["Ti", 0.6252, 0.2598, 0.8887], ["Ti", 0.0899, 0.6336, 0.8217], ["O", 0.1707, 0.3496, 0.9615], ["O", 0.3471, 0.138, 0.647], ["O", 0.0047, 0.5029, 0.6474], ["O", 0.181, 0.0024, 0.9115], ["O", 0.6956, 0.738, 0.78], ["O", 0.1871, 0.8401, 0.9597], ["O", 0.6446, 0.9366, 0.6954], ["O", 0.7439, 0.2735, 0.7956], ["Ti", 0.5851, 0.2049, 0.7253], ["O", 0.4767, 0.1394, 0.6926], ["Y", 0.8461, 0.8536, 0.9331], ["O", 0.2235, 0.7238, 0.7548], ["O", 0.1943, 0.1316, 0.7983], ["O", 0.1868, 0.4464, 0.6965], ["Y", 0.8425, 0.2071, 0.7604], ["O", 0.1682, 0.5344, 0.8063], ["Ti", 0.5101, 0.8529, 0.668], ["O", 0.9617, 0.9815, 0.6468], ["O", 0.3336, 0.6673, 0.9583], ["O", 0.3426, 0.3653, 0.9109], ["O", 0.9841, 0.1603, 0.6969], ["O", 0.44, 0.1519, 0.814], ["O", 0.1633, 0.3494, 0.6444], ["Ti", 0.1407, 0.264, 0.7204], ["O", 0.6523, 0.481, 0.7959], ["Y", 0.825, 0.5092, 0.9346], ["Ti", 0.3034, 0.4624, 0.6665], ["Ti", 0.3285, 0.5064, 0.9334], ["O", 0.3441, 0.1649, 0.9601], ["O", 0.3874, 0.5107, 0.7983], ["O", 0.6206, 0.4453, 0.9076], ["O", 0.9722, 0.042, 0.8575], ["Y", 0.6137, 0.1019, 0.8315], ["O", 0.3895, 0.6213, 0.8502], ["O", 0.8639, 0.6602, 0.6491], ["Y", 0.4144, 0.3218, 0.7905], ["Y", 0.2619, 0.5481, 0.7622], ["O", 0.0259, 0.6527, 0.9119], ["O", 0.9131, 0.5894, 0.8058], ["O", 0.6456, 0.3299, 0.6448], ["Ti", 0.922, 0.1481, 0.8348], ["O", 0.5773, 0.089, 0.877], ["O", 0.0601, 0.337, 0.7445], ["O", 0.7981, 0.3362, 0.9049], ["O", 0.4802, 0.9935, 0.9565], ["Ti", 0.32, 0.9685, 0.6758], ["Y", 0.9436, 0.3242, 0.6808], ["Ti", 0.8009, 0.8739, 0.8671], ["Y", 0.5257, 0.8596, 0.9273], ["O", 0.048, 0.5808, 0.8577], ["O", 0.2195, 0.0334, 0.8532], ["O", 0.4731, 0.9062, 0.8055], ["O", 0.4571, 0.4705, 0.96], ["O", 0.9897, 0.6467, 0.6986], ["O", 0.8395, 0.158, 0.6496], ["O", 0.6604, 0.3428, 0.8501], ["Ti", 0.0263, 0.6696, 0.6617], ["O", 0.3229, 0.3838, 0.7479], ["O", 0.8468, 0.2468, 0.8486], ["O", 0.7372, 0.9778, 0.832], ["O", 0.6085, 0.4041, 0.6978], ["O", 0.6374, 0.3599, 0.9607], ["O", 0.8507, 0.6565, 0.7444], ["Ti", 0.259, 0.0198, 0.8146], ["O", 0.3673, 0.3667, 0.8471], ["O", 0.4612, 0.1802, 0.9132], ["O", 0.4699, 0.7578, 0.7616], ["O", 0.8241, 0.8485, 0.6988], ["Ti", 0.1621, 0.6694, 0.9361], ["O", 0.8631, 0.1965, 0.9603], ["Y", 0.1064, 0.8236, 0.7412], ["O", 0.3761, 0.6497, 0.6493], ["Ti", 0.4979, 0.2982, 0.6652], ["O", 0.9966, 0.0323, 0.9597], ["O", 0.6725, 0.7095, 0.8485], ["O", 0.9017, 0.809, 0.8875], ["Ti", 0.015, 0.0482, 0.7746], ["O", 0.6725, 0.8529, 0.6469], ["Ti", 0.3131, 0.0005, 0.9345], ["Y", 0.9998, 0.3883, 0.8839], ["O", 0.8301, 0.6842, 0.9588], ["O", 0.5555, 0.055, 0.7484], ["O", 0.1118, 0.3218, 0.8516], ["Ti", 0.4672, 0.4139, 0.7228], ["O", 0.5708, 0.603, 0.719], ["O", 0.9745, 0.1763, 0.7966], ["O", 0.1805, 0.5217, 0.9157], ["O", 0.5113, 0.2985, 0.7476], ["Ti", 0.278, 0.4648, 0.8322], ["Ti", 0.0145, 0.201, 0.9456], ["Ti", 0.8156, 0.677, 0.7807], ["O", 0.4644, 0.4446, 0.6473], ["Ti", 0.4049, 0.8926, 0.7687], ["O", 0.4886, 0.975, 0.6452], ["Ti", 0.4809, 0.3318, 0.9377], ["Y", 0.5553, 0.7538, 0.8127], ["O", 0.6716, 0.849, 0.9584], ["Y", 0.7742, 0.6312, 0.6975], ["O", 0.7201, 0.8959, 0.8989], ["O", 0.3325, 0.3284, 0.6937], ["O", 0.0143, 0.5403, 0.9611], ["O", 0.9813, 0.8657, 0.7807], ["O", 0.3627, 0.8376, 0.6899]]}, "definitions": "The barrier for holes is the channel's valence edge less the insulator's, and that for electrons is the insulator's conduction edge less the channel's. By our own rule, the glass's valence edge passes over one filled level for every 20 anions, which in oxides usually puts it 0.2 to 0.7 eV under the highest, and with nitrogen can put it further. Its conduction edge passes over up to as many empty levels that are spread over fewer than ten atoms.", "run_times": ["r²SCAN and HSE06 on the channel's crystal (4 atoms): 11 s on 16 vCPUs (Intel Xeon).", "melt, quench and vibrations of the glass with PET-MAD, 6 runs (98 atoms): 1,936 to 2,183 s each on 4 vCPUs (AMD EPYC).", "r²SCAN relaxation of the glass in the DFT code, 6 runs (98 atoms): 217 to 572 s each on 16 vCPUs (AMD EPYC, Intel Xeon).", "levels of the glass in the DFT code, once with HSE06 and twice with dielectric-dependent PBE0, 6 runs (98 atoms): 278 to 451 s each on 16 vCPUs (AMD EPYC).", "melt and quench of the insulator on the channel with PET-MAD, 10 runs (289 atoms): 900 to 3,690 s each on 16 vCPUs (AMD EPYC, Intel Xeon).", "r²SCAN relaxation of the stack in the DFT code, 10 runs (379 atoms): 328 to 873 s each on 16 vCPUs (AMD EPYC, Intel Xeon)."]}